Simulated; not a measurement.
{"series": "Guests in place of Ru at 0.0 and 4.2 Å in RuAl(110)", "what_changes": "the guest", "about": "These values are gathered from the members' own records, and the series may have further members that aren't given here. A pair of members is compared in the methods that have both. The methods disagree on it if two put it in opposite orders, each by more than any stated margin, and it's otherwise too close to tell if one is within that margin. Signs are counted likewise. A percentage is null where the mean size is within the margin. Agreement between methods doesn't show that they're right.", "quantities": [{"quantity": "the formation energy at the inner site, in eV", "methods_and_checks": ["Plane-wave PAW DFT in VASP 6.6.1, with its usual datasets at 450 eV. rev-vdW-DF2 made the structures, from the proposals of the learned potential PET-MAD. RPBE, BEEF-vdW and r²SCAN+rVV10 are single points on those, with all lengths scaled to each one's own lattice. The face is an ideal one, in a small cell with no other defect, and energies are electronic unless they say otherwise. The outer site is that element's outermost, and the inner one the deepest that was calculated on the same sublattice, each with its depth under the face's outermost atoms. B, C, N, O, P, S, the halogens, Ga, As, In and Sb are counted from their hydrides less H2, H from H2, Mn from its free atom, and the rest from their solids. Our check against measurements, mostly quoted ones, had only lone atoms in pure metals, with no halogen and only two on a lattice site. It added the interstitials' zero-point energies. For the deepest H's energy against the enthalpy of solution in the bulk, in 14 cases (H), rev-vdW-DF2 was off by a mean 0.11 eV (24% of their mean size), and by 21% in the changes between them, which met our mark. The first figure is 42% in RPBE, 52% in BEEF-vdW and 23% in r²SCAN+rVV10. For the face's state against the deepest, beside the enthalpy of segregation, in 15 cases (C, S, Si and H), rev-vdW-DF2 was off by a mean 0.29 eV (23% of their mean size), and by 56% in the changes between them, which missed our mark. The first figure is 25% in RPBE, 25% in BEEF-vdW and 30% in r²SCAN+rVV10. Those on a lattice site were off by 0.70 eV (50%) and 0.75 eV (79%), against measurements that we had marked beforehand as weak."], "members": [{"member": "H", "note": "At 0.0 Å the guest lies 1.7 Å off the site, at the side of the vacancy, whose own cost these energies include. At 4.2 Å the guest lies 1.3 Å off the site, at the side of the vacancy, whose own cost these energies include.", "rev-vdW-DF2": 1.54, "RPBE": 1.63, "BEEF-vdW": 1.87, "r²SCAN+rVV10": 1.7}, {"member": "B", "note": "At 0.0 Å the guest lies 1.3 Å off the site, beside or over the vacancy, rather than in it. At 4.2 Å the guest lies 1.0 Å off the site, beside or over the vacancy, rather than in it.", "RPBE": 1.34, "BEEF-vdW": 1.43, "r²SCAN+rVV10": 1.33}, {"member": "C", "note": "At 0.0 Å the guest lies 2.1 Å off the site, beside or over the vacancy, rather than in it. At 4.2 Å the guest lies 2.2 Å off the site, beside or over the vacancy, rather than in it.", "rev-vdW-DF2": 3.9, "RPBE": 4.22, "BEEF-vdW": 4.26, "r²SCAN+rVV10": 4.34}, {"member": "N", "note": "At 0.0 Å the guest lies 2.2 Å off the site, beside or over the vacancy, rather than in it. At 4.2 Å the guest lies 2.1 Å off the site, beside or over the vacancy, rather than in it.", "rev-vdW-DF2": 2.6, "RPBE": 3.11, "BEEF-vdW": 3.05, "r²SCAN+rVV10": 2.95}, {"member": "O", "note": "At 0.0 Å the guest lies 1.5 Å off the site, beside or over the vacancy, rather than in it. At 4.2 Å the guest lies 1.1 Å off the site, beside or over the vacancy, rather than in it. The state at 0.0 Å isn't the lowest that was found. A structure with the guest over 2.4 Å from the site lies 0.28 eV lower, in rev-vdW-DF2 on the structures' mesh, and such structures weren't sought for themselves.", "rev-vdW-DF2": 2.32, "RPBE": 2.86, "BEEF-vdW": 2.66, "r²SCAN+rVV10": 2.64}, {"member": "F", "note": "At 0.0 Å the guest lies 2.3 Å off the site, beside or over the vacancy, rather than in it. At 4.2 Å the guest lies 0.9 Å off the site, beside or over the vacancy, rather than in it.", "rev-vdW-DF2": 2.33, "RPBE": 2.76, "BEEF-vdW": 2.59, "r²SCAN+rVV10": 2.57}, {"member": "Al", "rev-vdW-DF2": 0.3}, {"member": "Si", "BEEF-vdW": 0.8}, {"member": "P", "r²SCAN+rVV10": 0.9}, {"member": "S", "note": "At 0.0 Å the guest lies 1.9 Å off the site, beside or over the vacancy, rather than in it. The state at 0.0 Å isn't the lowest that was found. A structure with the guest over 2.4 Å from the site lies 0.24 eV lower, in rev-vdW-DF2 on the structures' mesh, and such structures weren't sought for themselves.", "rev-vdW-DF2": 1.23, "RPBE": 1.86, "BEEF-vdW": 1.61, "r²SCAN+rVV10": 1.56}, {"member": "Cl", "rev-vdW-DF2": 3.17, "RPBE": 3.85, "BEEF-vdW": 3.6, "r²SCAN+rVV10": 3.56}, {"member": "Sc"}, {"member": "Ti", "rev-vdW-DF2": -0.06, "RPBE": -0.05, "BEEF-vdW": -0.01}, {"member": "Cu", "r²SCAN+rVV10": 0.3}, {"member": "Zn"}, {"member": "Ga"}, {"member": "Ge", "rev-vdW-DF2": 1.01, "RPBE": 1.04, "BEEF-vdW": 1.09, "r²SCAN+rVV10": 0.96}, {"member": "As"}, {"member": "Br", "rev-vdW-DF2": 3.36, "RPBE": 4.04, "BEEF-vdW": 3.79, "r²SCAN+rVV10": 3.83}, {"member": "Zr"}, {"member": "Nb", "RPBE": 0.5}, {"member": "Mo", "rev-vdW-DF2": 1.09, "RPBE": 1.05, "BEEF-vdW": 1.11, "r²SCAN+rVV10": 1.13}, {"member": "Rh", "rev-vdW-DF2": -1.0, "r²SCAN+rVV10": -1.06}, {"member": "Ag"}, {"member": "Sn", "rev-vdW-DF2": 1.39, "RPBE": 1.47, "BEEF-vdW": 1.48, "r²SCAN+rVV10": 1.28}, {"member": "Sb"}, {"member": "I", "rev-vdW-DF2": 3.67, "RPBE": 4.35, "BEEF-vdW": 4.04, "r²SCAN+rVV10": 4.09}, {"member": "Hf"}, {"member": "W", "rev-vdW-DF2": 1.3, "RPBE": 1.26, "BEEF-vdW": 1.34, "r²SCAN+rVV10": 1.32}, {"member": "Ir"}, {"member": "Pt", "rev-vdW-DF2": -1.33, "RPBE": -1.28, "BEEF-vdW": -1.2, "r²SCAN+rVV10": -1.46}]}, {"quantity": "the energy at the outer site over that at the inner, in eV", "methods_and_checks": ["Plane-wave PAW DFT in VASP 6.6.1, with its usual datasets at 450 eV. rev-vdW-DF2 made the structures, from the proposals of the learned potential PET-MAD. RPBE, BEEF-vdW and r²SCAN+rVV10 are single points on those, with all lengths scaled to each one's own lattice. The face is an ideal one, in a small cell with no other defect, and energies are electronic unless they say otherwise. The outer site is that element's outermost, and the inner one the deepest that was calculated on the same sublattice, each with its depth under the face's outermost atoms. B, C, N, O, P, S, the halogens, Ga, As, In and Sb are counted from their hydrides less H2, H from H2, Mn from its free atom, and the rest from their solids. Our check against measurements, mostly quoted ones, had only lone atoms in pure metals, with no halogen and only two on a lattice site. It added the interstitials' zero-point energies. For the deepest H's energy against the enthalpy of solution in the bulk, in 14 cases (H), rev-vdW-DF2 was off by a mean 0.11 eV (24% of their mean size), and by 21% in the changes between them, which met our mark. The first figure is 42% in RPBE, 52% in BEEF-vdW and 23% in r²SCAN+rVV10. For the face's state against the deepest, beside the enthalpy of segregation, in 15 cases (C, S, Si and H), rev-vdW-DF2 was off by a mean 0.29 eV (23% of their mean size), and by 56% in the changes between them, which missed our mark. The first figure is 25% in RPBE, 25% in BEEF-vdW and 30% in r²SCAN+rVV10. Those on a lattice site were off by 0.70 eV (50%) and 0.75 eV (79%), against measurements that we had marked beforehand as weak."], "members": [{"member": "H", "note": "At 0.0 Å the guest lies 1.7 Å off the site, at the side of the vacancy, whose own cost these energies include. At 4.2 Å the guest lies 1.3 Å off the site, at the side of the vacancy, whose own cost these energies include.", "rev-vdW-DF2": -1.78, "RPBE": -1.6, "BEEF-vdW": -1.73, "r²SCAN+rVV10": -1.89}, {"member": "B", "note": "At 0.0 Å the guest lies 1.3 Å off the site, beside or over the vacancy, rather than in it. At 4.2 Å the guest lies 1.0 Å off the site, beside or over the vacancy, rather than in it.", "rev-vdW-DF2": -1.47, "RPBE": -1.32, "BEEF-vdW": -1.34, "r²SCAN+rVV10": -1.5}, {"member": "C", "note": "At 0.0 Å the guest lies 2.1 Å off the site, beside or over the vacancy, rather than in it. At 4.2 Å the guest lies 2.2 Å off the site, beside or over the vacancy, rather than in it.", "rev-vdW-DF2": -1.73, "RPBE": -1.47, "BEEF-vdW": -1.6, "r²SCAN+rVV10": -1.72}, {"member": "N", "note": "At 0.0 Å the guest lies 2.2 Å off the site, beside or over the vacancy, rather than in it. At 4.2 Å the guest lies 2.1 Å off the site, beside or over the vacancy, rather than in it.", "rev-vdW-DF2": -1.74, "RPBE": -1.62, "BEEF-vdW": -1.75, "r²SCAN+rVV10": -1.75}, {"member": "O", "note": "At 0.0 Å the guest lies 1.5 Å off the site, beside or over the vacancy, rather than in it. At 4.2 Å the guest lies 1.1 Å off the site, beside or over the vacancy, rather than in it. The state at 0.0 Å isn't the lowest that was found. A structure with the guest over 2.4 Å from the site lies 0.28 eV lower, in rev-vdW-DF2 on the structures' mesh, and such structures weren't sought for themselves.", "rev-vdW-DF2": -2.61, "RPBE": -2.52, "BEEF-vdW": -2.55, "r²SCAN+rVV10": -2.72}, {"member": "F", "note": "At 0.0 Å the guest lies 2.3 Å off the site, beside or over the vacancy, rather than in it. At 4.2 Å the guest lies 0.9 Å off the site, beside or over the vacancy, rather than in it.", "rev-vdW-DF2": -3.25, "RPBE": -3.27, "BEEF-vdW": -3.28, "r²SCAN+rVV10": -3.46}, {"member": "Al", "rev-vdW-DF2": -1.29, "RPBE": -1.09, "BEEF-vdW": -1.07, "r²SCAN+rVV10": -1.25}, {"member": "Si", "rev-vdW-DF2": -1.54, "RPBE": -1.37, "BEEF-vdW": -1.36, "r²SCAN+rVV10": -1.57}, {"member": "P", "rev-vdW-DF2": -1.79, "RPBE": -1.62, "BEEF-vdW": -1.67, "r²SCAN+rVV10": -1.88}, {"member": "S", "note": "At 0.0 Å the guest lies 1.9 Å off the site, beside or over the vacancy, rather than in it. The state at 0.0 Å isn't the lowest that was found. A structure with the guest over 2.4 Å from the site lies 0.24 eV lower, in rev-vdW-DF2 on the structures' mesh, and such structures weren't sought for themselves.", "rev-vdW-DF2": -2.51, "RPBE": -2.52, "BEEF-vdW": -2.48, "r²SCAN+rVV10": -2.66}, {"member": "Sc", "rev-vdW-DF2": -1.44, "RPBE": -1.35, "BEEF-vdW": -1.28, "r²SCAN+rVV10": -1.57}, {"member": "Ti", "rev-vdW-DF2": -0.69, "BEEF-vdW": -0.52}, {"member": "Cu", "BEEF-vdW": -0.68, "r²SCAN+rVV10": -0.68}, {"member": "Zn", "rev-vdW-DF2": -1.21, "BEEF-vdW": -1.11, "r²SCAN+rVV10": -1.12}, {"member": "Ga", "rev-vdW-DF2": -1.57, "RPBE": -1.44, "BEEF-vdW": -1.44, "r²SCAN+rVV10": -1.47}, {"member": "Ge", "rev-vdW-DF2": -1.87, "RPBE": -1.72, "BEEF-vdW": -1.74, "r²SCAN+rVV10": -1.85}, {"member": "As", "rev-vdW-DF2": -2.15, "RPBE": -2.01, "BEEF-vdW": -2.03, "r²SCAN+rVV10": -2.25}, {"member": "Zr", "rev-vdW-DF2": -1.09, "RPBE": -0.96, "r²SCAN+rVV10": -1.12}, {"member": "Nb", "rev-vdW-DF2": -0.6, "RPBE": -0.48, "BEEF-vdW": -0.42, "r²SCAN+rVV10": -0.54}, {"member": "Mo", "rev-vdW-DF2": -0.46, "RPBE": -0.36}, {"member": "Rh", "rev-vdW-DF2": -0.13, "RPBE": -0.13, "BEEF-vdW": -0.14, "r²SCAN+rVV10": -0.1}, {"member": "Ag", "RPBE": -1.11, "BEEF-vdW": -1.11, "r²SCAN+rVV10": -1.07}, {"member": "Sn", "rev-vdW-DF2": -2.46, "RPBE": -2.33, "BEEF-vdW": -2.33, "r²SCAN+rVV10": -2.38}, {"member": "Sb", "rev-vdW-DF2": -2.65, "RPBE": -2.51, "BEEF-vdW": -2.48, "r²SCAN+rVV10": -2.65}, {"member": "Hf", "rev-vdW-DF2": -0.89, "RPBE": -0.77, "BEEF-vdW": -0.7}, {"member": "W", "rev-vdW-DF2": -0.39, "r²SCAN+rVV10": -0.31}, {"member": "Ir", "rev-vdW-DF2": 0.03, "RPBE": 0.02, "BEEF-vdW": 0.02, "r²SCAN+rVV10": 0.06}, {"member": "Pt", "rev-vdW-DF2": -0.36}]}]}